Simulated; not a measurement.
{"formula": "Ca8PdZn2", "space_group": "C2/m", "property": "plasma frequency and Fermi velocity", "method": {"name": "r²SCAN", "program": "The DFT code and BoltzTraP2 26.3.1", "known_error": "In our tests on 28 metals, its plasma frequencies missed the measured ones by 13% in the median and were mostly too high, most of all in the magnets Fe and FeSn, at 1.7 and 2.6 times the measured."}, "notes": ["BoltzTraP2 interpolated the bands from 4016 irreducible k-points. The sums over the Fermi surface are at 300 K, without spin–orbit coupling. The plasma frequency is Drude's, unscreened. All electrons are taken to have one mean free path λ, which isn't calculated. Correlations that make electrons heavier are left out.", "These are the figures of the magnetic order that is given, and can change much with that order."], "caution": "The crystal's structure or ground state is in some doubt; see the notes after the results.", "structure": {"cell": {"a": 18.747, "b": 5.304, "c": 7.183, "beta": 106.89}, "sites": [["Ca", "4i", 0.092, 0, 0.4296], ["Ca", "4i", 0.1607, 0, 0.9656], ["Ca", "4i", 0.2915, 0, 0.685], ["Ca", "4i", 0.4688, 0, 0.2023], ["Pd", "2a", 0, 0, 0], ["Zn", "4i", 0.315, 0, 0.282]], "relaxed_in": "r²SCAN", "starting_structure": "a calculated one from the Alexandria database"}, "values": {"plasma_frequency_eV": 2.71, "rms_fermi_velocity_1e5_m_per_s": 2.87, "resistivity_times_mean_free_path_1e-16_ohm_m2": 21.4, "lowest_plasma_frequency_eV": 2.52, "highest_plasma_frequency_eV": 2.88, "resistivity_times_mean_free_path_along_best_axis_1e-16_ohm_m2": 18.3, "resistivity_times_mean_free_path_along_worst_axis_1e-16_ohm_m2": 25.4, "spin_polarisation_of_current_percent": -8}, "ground_state": {"method": "r²SCAN", "program": "dft", "energy_above_hull_meV_per_atom": 53, "magnetic_order": "ferromagnetic", "kind_of_order_is_decided_in_this_method": false}, "notes_on_the_results": {"notes": ["The plasma frequency is 2.88 eV along b, 2.72 at 14° from the normal to the bc plane and 2.52 at 14° from c, with a root mean square of 2.71.", "The resistivity times λ is 18.3 × 10⁻¹⁶ Ω m² along b, 21.8 at 7° from the normal to the bc plane and 25.4 at 7° from c, with a harmonic mean of 21.4.", "The mean plasma frequency is 1.84 eV for the majority spin and 2.00 eV for the minority spin, which add in squares. In these sums the two spins have 0.54 and 0.52 states per eV and atom, with root-mean-square velocities of 2.73 and 3.01 × 10⁵ m/s. With one relaxation time, the current's spin polarisation is 8%, in favour of the minority spin.", "The remaining notes are on the crystal's structure and ground state.", "The magnetic order is undecided, since no order with opposed spins was tried. DFT often gives a metal weak moments that the real one lacks, so this one's may not be real."]}, "run_times": {"this_property": ["r²SCAN single point with band energies, 14 runs (11 atoms, 280 k-points, spin-polarised): from 64 s (bands at 320 k-points) to 1.8 min (bands at 804 k-points) on 16 vCPUs, summing to 20 min.", "BoltzTraP2, band interpolation and Boltzmann transport, 4 runs (11 atoms): from 5 s (16 bands, 70 irreducible k-points) to 16 s (18 bands, 1,352 irreducible k-points) on 4 vCPUs (AMD EPYC), summing to 34 s.", "BoltzTraP2, band interpolation and Boltzmann transport (11 atoms, 18 bands, 4,016 irreducible k-points): 41 s on 32 vCPUs (Intel Xeon).", "Together these used 5.6 vCPU-hours."]}}